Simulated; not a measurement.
{"formula": "Ag2CdSiTe4", "space_group": "I-42m", "property": "quasiparticle band gap", "method": {"name": "G₀W₀ from r²SCAN, without phonons or spin–orbit coupling, but for the values that name the coupling", "program": "dft", "known_error": "In our tests on 16 compounds of silver, whose filled d levels lie near the valence top, G₀W₀ from r²SCAN was 0.2 eV narrower than the measured gap on average."}, "notes": ["Those differ slightly, which adds to the error of any difference between the runs, and can by itself fail a check.", "G₀W₀ from r²SCAN falls short by 0.4 eV in AgI, 0.5 in ZnO and, at worst, 1.35 in CdF₂.", "For the gap with spin–orbit coupling, each band edge is moved as the coupling moves it in r²SCAN.", "The DFT code gives the quasiparticle levels, and our own scripts extrapolate them in plane waves and k-points and interpolate them onto a denser mesh of k-points."], "structure": {"cell": {"a": 6.269, "c": 12.613}, "sites": [["Ag", "4d", 0, 0.5, 0.25], ["Cd", "2a", 0, 0, 0], ["Si", "2b", 0, 0, 0.5], ["Te", "8i", 0.2276, 0.2276, 0.3785]], "relaxed_in": "r²SCAN+rVV10", "starting_structure": "a calculated one, made by putting other elements into a structure from the Materials Project or the Crystallography Open Database and relaxing it with the learned potential PET-OMat"}, "values": {"band_gap_eV": 1.2, "gap_type": "direct", "valence_top_at": "Γ", "conduction_bottom_at": "Γ", "least_direct_gap_eV": 1.2, "numerical_error_eV": 0.07, "quasiparticle_weight_at_valence_top": 0.75, "quasiparticle_weight_at_conduction_bottom": 0.77, "gap_between_the_same_states_in_r²SCAN_eV": 0.68, "gap_between_the_same_states_with_bare_exchange_eV": 6.1, "band_gap_with_spin_orbit_eV": 1.01, "least_direct_gap_with_spin_orbit_eV": 1.01}, "ground_state": {"method": "r²SCAN+rVV10", "program": "dft", "energy_above_hull_meV_per_atom": 13, "band_gap_eV": 0.66, "band_gap_with_spin_orbit_eV": 0.47, "magnetic_order": "none"}, "notes_on_the_results": {"notes": ["G₀W₀ starts from r²SCAN without rVV10, whose gap on this structure is 0.68 eV.", "On 64 k-points, with the screening and the empty bands cut off at 100 eV, G₀W₀'s gap is an unconverged 1.07 eV. Extrapolating the mesh, from 32 and 64 points, changes that by +0.05 eV. Extrapolating the basis, by runs with harder PAW files and cutoffs of up to 260 eV on a coarser mesh, and by a remainder that is fitted to higher cutoffs in small cells, changes it by +0.08 eV. The numerical error is about ±0.07 eV, mostly from the basis."]}, "run_times": {"this_property": ["G₀W₀@r²SCAN quasiparticle energies with their ground state, 2 runs (8 atoms, 626 bands, 100 eV screening cutoff): 14 s (4 k-points) and 66 s (32 k-points) on 4 vCPUs (AMD EPYC).", "G₀W₀@r²SCAN quasiparticle energies with their ground state (8 atoms, 4×4×4 k-mesh, 626 bands, 100 eV screening cutoff): 48 s on 16 vCPUs (AMD EPYC).", "G₀W₀@r²SCAN quasiparticle energies with their ground state, 2 runs (8 atoms, 4 k-points): 1.7 min (668 bands, 105 eV screening cutoff) and 5.0 min (1,256 bands, 165 eV screening cutoff) on 4 vCPUs (AMD EPYC).", "G₀W₀@r²SCAN quasiparticle energies with their ground state (8 atoms, 4 k-points, 2,422 bands, 260 eV screening cutoff): 8.3 min on 16 vCPUs (AMD EPYC).", "r²SCAN+rVV10 single point with band energies (8 atoms, 5×5×5 k-mesh, bands at 8 k-points): 13 s on 4 vCPUs (AMD EPYC).", "r²SCAN single point, 2 runs (8 atoms): 8 s (36 k-points) and 8 s (147 k-points) on 4 vCPUs (AMD EPYC).", "r²SCAN single point with band energies, 4 runs (8 atoms, 5×5×5 k-mesh): from 7 s (bands at 11 k-points) to 16 s (bands at 61 k-points) on 4 vCPUs, summing to 44 s.", "r²SCAN+SOC single point with band energies (8 atoms, 75 k-points, with a search for the band edges over many further k-points): 26 s on 16 vCPUs (AMD EPYC).", "Together these used 3.2 vCPU-hours."]}}